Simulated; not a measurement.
{"property": "how strain changes a hop's barrier", "host": "3C-SiC", "formula": "SiC", "defect": "an interstitial H", "symbol": "H_i", "method": "Plane-wave PAW DFT, in a supercell of 256 sites with one k-point away from Γ, Gaussian smearing of 0.01 eV and no symmetry, at 0 K and without vibrations, dispersion or spin–orbit coupling. The starts are the lowest form and the highest saddle of the lowest path for long-range travel that a search with elastic bands had found in r²SCAN, without strain and with an older build. r²SCAN relaxed the atoms to 0.005 eV/Å without strain, and to 0.01 at each strain of the series. The saddle, to twice those forces, came from a minimum-mode search that tested its curvature and order once but not its ends, and was mostly followed by relaxations across that mode and our own Newton steps along it. HSE06 and PBEsol each moved the atoms again, without strain. Each method has its own lattice and elastic constants, and its cutoff's middle is 570 eV in r²SCAN, 510 eV in HSE06 and 510 eV in PBEsol. Each relaxed cell was searched for lower electronic states. A strained one starts from the unstrained structure and magnetic order, so another form may come lower under strain. Dipoles come from the stress less the perfect supercell's, averaged over the defect's own symmetry. Charged formation energies have Kumagai and Oba's correction, with r²SCAN's static permittivity and its slope in the strain. Their dipoles take the band edge's own slope, in place of the program's estimated offset. A barrier is a plain difference of energies.", "known_error": "This kind missed its check against measurements. The main methods missed five measured migration volumes, all small, by 93% of their mean size on average. Only one was in a host with a gap, germanium, where r²SCAN has the right sign but over twice the size. No saddle's anisotropy was checked. A migration volume can depend on the supercell's size, mostly in oxides and Ge. In r²SCAN a larger supercell changed 13 of 77 migration volumes by over 10% and 0.5 Å³, with a median of 19% among those. Ten of them were among the 32 in oxides, and two among the five in Ge.", "definitions": "Strain and stress are positive in tension. The conventional cell's a lies along x and its b in the plane of x and y, and tensors are listed as xx, yy, zz, yz, xz and xy. The elastic dipole is minus the formation energy's slope in the strain, with the atoms' chemical potentials fixed. The relaxation volume is that energy's slope in the pressure, where 1 Å³ is 6.24 meV/GPa. It's the crystal's change of volume at a fixed number of sites. An atom's listed neighbours are only its nearest, and may leave out bonds that are over about a tenth longer. A charged defect's values depend on where its electrons go, and have the Fermi level tied to the valence band's top unless they name the conduction band. Where a strain splits either edge, dipoles and slopes take its mean. The barrier is the saddle's energy over the lowest form's, which needn't lie beside it, and leaves out the defect's formation. The migration dipole is the saddle's less the mean over the lowest form's orientations, and a positive migration volume means that pressure raises the barrier. Under biaxial strain the crystal is a film on the named plane with a free face, and under uniaxial stress a bar along the named direction with free sides, both by linear elasticity. Slopes are for the printed orientation under each equivalent plane or direction. The series takes at each sign the one that lowers the energy most, as if the defect could turn, and does so for the form and the saddle separately, so it gives the easiest copy of this hop, which needn't be enough for long-range travel. The barrier's slopes hold only while a strain splits the lowest form's orientations by less than kT.", "notes": ["This charge needn't be the stable one at a given Fermi level.", "At a biaxial strain of +1% in r²SCAN, the lowest form may have changed its form, as an atom moved 0.34 Å.", "At a biaxial strain of +2% in r²SCAN, the lowest form may have changed its form, as an atom moved 0.42 Å."], "host_crystal": {"space_group": "F-43m", "a_b_c_Å": {"r²SCAN": [4.357, 4.357, 4.357], "HSE06": [4.349, 4.349, 4.349], "PBEsol": [4.356, 4.356, 4.356]}, "volume_per_atom_Å3": {"r²SCAN": 10.34, "HSE06": 10.28, "PBEsol": 10.34}, "bulk_modulus_GPa": {"r²SCAN": 226, "HSE06": 232, "PBEsol": 221}, "elastic_constants_in_r²SCAN_GPa": {"C11": 413, "C12": 133, "C44": 260}, "band_gap_eV": {"r²SCAN": 1.72, "HSE06": 2.22, "PBEsol": 1.24}, "gap_under_pressure_meV_per_GPa": {"r²SCAN": -2.8, "HSE06": -2.6, "PBEsol": -4.0}}, "lowest_form": {"charge": 1, "net_spin_μB": 0, "structure_in_r²SCAN": {"point_group_within_0.04_Å": "m", "in_words": "One H lies between the sites, with 1 C at 1.11 Å.", "nearest_atoms_Å": ["H 0.00 0.00 0.00", "C -0.40 -0.74 -0.72"]}, "Bader_charges_and_volumes_in_r²SCAN": "H +0.09 e and 2.4 Å³; the perfect host's C -2.89 e and 16.5 Å³; the perfect host's Si +2.89 e and 4.2 Å³", "elastic_dipole_eV": {"r²SCAN": [4.0, 2.6, 2.6, -1.8, -2.1, -2.1], "HSE06": [3.0, 1.9, 3.0, -1.9, -2.1, -1.9], "PBEsol": [2.7, 2.7, 2.7, -1.9, -1.9, -1.9]}, "relaxation_volume_Å3": {"r²SCAN": 2.2, "HSE06": 1.8, "PBEsol": 1.9}, "relaxation_volume_with_the_Fermi_level_at_the_conduction_band_Å3": {"r²SCAN": 1.7, "HSE06": 1.4, "PBEsol": 1.3}}, "saddle": {"charge": 1, "net_spin_μB": 0, "structure_in_r²SCAN": {"point_group_within_0.04_Å": "mm2", "in_words": "One H lies between the sites, with 2 C at 1.49 Å and 1 Si at 1.62 Å.", "nearest_atoms_Å": ["H 0.00 0.00 0.00", "C 0.32 1.03 -1.03", "C 0.32 -1.03 1.03", "Si 1.62 0.00 0.00"]}, "Bader_charges_and_volumes_in_r²SCAN": "H +0.19 e and 2.2 Å³", "elastic_dipole_eV": {"r²SCAN": [4.6, 0.5, 0.5, 3.9, 0.0, 0.0], "HSE06": [4.3, 0.1, 0.1, 4.1, 0.0, 0.0], "PBEsol": [4.2, 0.5, 0.5, 3.8, 0.0, 0.0]}, "relaxation_volume_Å3": {"r²SCAN": 1.3, "HSE06": 1.1, "PBEsol": 1.3}, "relaxation_volume_with_the_Fermi_level_at_the_conduction_band_Å3": {"r²SCAN": 0.9, "HSE06": 0.6, "PBEsol": 0.6}}, "hop": {"largest_moves_between_its_ends": "H by (0.0, 0.7, -0.7) Å", "barrier_eV": {"r²SCAN": 0.55, "HSE06": 0.57, "PBEsol": 0.45}, "migration_dipole_eV": {"r²SCAN": [1.6, -2.6, -2.6, 3.9, 0.0, 0.0], "HSE06": [1.7, -2.5, -2.5, 4.1, 0.0, 0.0], "PBEsol": [1.5, -2.1, -2.1, 3.8, 0.0, 0.0]}, "migration_volume_Å3": {"r²SCAN": -0.9, "HSE06": -0.8, "PBEsol": -0.7}, "slopes_of_the_barrier": {"meV_per_%_of_biaxial_strain": {"(0 0 1), (0 1 0)": {"r²SCAN": -6, "HSE06": -8, "PBEsol": -9}, "(1 0 0)": {"r²SCAN": 62, "HSE06": 62, "PBEsol": 54}}, "meV_per_%_of_strain_under_uniaxial_stress": {"[1 1 0], [1 -1 0], [1 0 -1], [0 1 1], [1 0 1]": {"r²SCAN": -4, "HSE06": -5, "PBEsol": -5}, "[0 1 -1]": {"r²SCAN": 70, "HSE06": 71, "PBEsol": 64}}}, "classical_rates_with_an_assumed_prefactor_of_1e13_per_s": {"at_400_°C": {"log10_of_hops_per_s": {"r²SCAN": 8.9, "HSE06": 8.7, "PBEsol": 9.7}, "factor_at_1_GPa_of_pressure": {"r²SCAN": 1.1, "HSE06": 1.1, "PBEsol": 1.1}, "range_of_the_methods_in_decades": 0.9}, "at_1000_°C": {"log10_of_hops_per_s": {"r²SCAN": 10.8, "HSE06": 10.7, "PBEsol": 11.2}, "factor_at_1_GPa_of_pressure": {"r²SCAN": 1.1, "HSE06": 1.0, "PBEsol": 1.0}, "range_of_the_methods_in_decades": 0.5}}}, "agreement_of_the_methods": "Each of the defect's volumes and slopes has 3 methods. Of the 8 that aren't close to zero, they agree on every sign, and their range is a median 21% of the largest size. With r²SCAN in a supercell of 512 sites with its own shape and k-point, the migration volume is -0.9 Å³ against -0.9, which differs by 0% of the host's volume per atom. Its dipole's components change by up to 0.0 eV and its principal values by 0.0, of at most 6.5. The barrier there is 0.55 eV again.", "series_in_r²SCAN": {"hydrostatic_pressure": {"volume_change_%": [-1.5, 0.0, 1.5], "pressure_GPa": [3.51, 0.0, -3.29], "lowest_form": {"mean_distance_from_H_to_its_1_nearest_C_Å": [1.108, 1.11, 1.111]}, "saddle": {"mean_distance_from_H_to_its_2_nearest_C_Å": [1.48, 1.487, 1.493]}, "barrier_eV": [0.532, 0.549, 0.568]}, "biaxial_strain_on_(0 0 1)_unless_another_is_named": {"strain_%": [-2.0, -1.0, 0.0, 1.0, 2.0], "stress_GPa": [-9.86, -4.76, 0.0, 4.44, 8.6], "volume_change_per_unit_strain": 1.35, "lowest_form": {"plane": ["(1 0 0)", "(1 0 0)", null, "(0 0 1)", "(0 0 1)"], "mean_distance_from_H_to_its_1_nearest_C_Å": [1.11, 1.11, 1.11, 1.11, 1.109]}, "saddle": {"plane": ["(1 0 0)", "(1 0 0)", null, "(0 0 1)", "(0 0 1)"], "mean_distance_from_H_to_its_2_nearest_C_Å": [1.459, 1.473, 1.487, 1.488, 1.49]}, "barrier_eV": [0.458, 0.503, 0.549, 0.561, 0.582]}, "uniaxial_stress_along_[1 1 0]_unless_another_is_named": {"strain_%": [-1.0, 0.0, 1.0], "stress_GPa": [-5.02, 0.0, 4.75], "volume_change_per_unit_strain": 0.72, "lowest_form": {"direction": ["[0 1 1]", null, "[1 -1 0]"], "mean_distance_from_H_to_its_1_nearest_C_Å": [1.109, 1.11, 1.109]}, "saddle": {"direction": ["[0 1 -1]", null, "[1 1 0]"], "mean_distance_from_H_to_its_2_nearest_C_Å": [1.473, 1.487, 1.488]}, "barrier_eV": [0.504, 0.549, 0.575]}}, "run_times": ["r²SCAN relaxation and search for lower states of the perfect supercell, in the DFT code (256 atoms): 160 s on 8 vCPUs (AMD EPYC).", "r²SCAN relaxation and search for lower states, in the DFT code (257 atoms): 179 s on 8 vCPUs (AMD EPYC).", "r²SCAN relaxations and searches for lower states under strain of the perfect supercell, in the DFT code, 7 runs (256 atoms): 246 to 502 s each on 8 vCPUs (AMD EPYC).", "r²SCAN relaxations and searches for lower states under strain, in the DFT code (257 atoms): 1,308 s on 8 vCPUs (AMD EPYC).", "r²SCAN saddle search and search for lower states, in the DFT code (257 atoms): 655 s on 8 vCPUs (AMD EPYC).", "r²SCAN saddle searches and searches for lower states under strain, in the DFT code (257 atoms): 983 s on 8 vCPUs (AMD EPYC).", "HSE06 relaxation and search for lower states of the perfect supercell, in the DFT code (256 atoms): 37 s on one H200.", "HSE06 relaxation and search for lower states, in the DFT code (257 atoms): 46 s on one H200.", "HSE06 saddle search and search for lower states, in the DFT code (257 atoms): 33 s on one H200.", "PBEsol relaxation and search for lower states of the perfect supercell, in the DFT code (256 atoms): 87 s on 8 vCPUs (AMD EPYC).", "PBEsol relaxation and search for lower states, in the DFT code (257 atoms): 95 s on 8 vCPUs (AMD EPYC).", "PBEsol saddle search and search for lower states, in the DFT code (257 atoms): 93 s on 8 vCPUs (AMD EPYC).", "r²SCAN relaxation and search for lower states of the perfect supercell, in the DFT code (512 atoms): 205 s on 32 vCPUs (AMD EPYC).", "r²SCAN relaxation and search for lower states, in the DFT code (513 atoms): 203 s on 32 vCPUs (AMD EPYC).", "r²SCAN saddle search and search for lower states, in the DFT code (513 atoms): 263 s on 32 vCPUs (AMD EPYC)."]}